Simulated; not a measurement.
{"molecule": "FeCl2(CO)3", "what": "How tricarbonyldichloroiron ionises, takes up an electron and breaks into ions, in the gas", "formula": "C3Cl2FeO3", "ligands": {"CO": "carbonyl"}, "about": "Each species is calculated as one molecule in vacuum, in its lowest form found. Molecules are chosen to fill series, and some have never been made.", "series": ["The ions of MCl2(CO)3, in the gas", "The ions of Fe(CO)3X2, in the gas", "The ions of FeClₙ(CO)3, in the gas", "The ions of FeCl2(CO)ₙ, in the gas", "Ions by the loss of Cl from MCl2(CO)3, in the gas", "Ions by the loss of X from Fe(CO)3X2, in the gas", "Ions by the loss of Cl from FeCl2(CO)ₙ, in the gas", "Ions by the loss of CO from MCl2(CO)3, in the gas", "Ions by the loss of CO from Fe(CO)3X2, in the gas", "Ions by the loss of CO from FeClₙ(CO)3, in the gas", "Ions by the loss of CO from FeCl2(CO)ₙ, in the gas"], "method": {"program": "PySCF 2.15.1, with density fitting. Our own code converges most of its orbitals, by direct minimisation, moves the atoms, and does some of its sums in a faster order.", "structures": "Relaxed in ωB97X-D3(BJ) and def2-TZVP (def2-SVP on C and H past 12 atoms), with core potentials beyond Kr, and with diffuse s and p functions for an anion. Differences of its forces gave the harmonic vibrations. Hirshfeld's charges and spins rest on spherical, spin-restricted Hartree–Fock atoms in their ground configurations, with fractional fillings.", "search": "A neutral's shapes, conformers and spins were searched with the learned potential OrbMol-v2, and then with DFT. Each ion was relaxed in its likely spins, first in def2-SVP, from the neutral's structure, from forms that the potential proposed and, with up to 8 atoms, from stretched and bent ones. It's the lowest form that any start reached, even if its bonds changed. Other isomers weren't searched for, and may lie lower.", "energies": "Differences of single points on those structures, with all electrons and scalar relativity (X2C), in x2c-TZVPPall with diffuse s, p and d functions (on H, x2c-TZVPall with a diffuse s). Each electronic state is the lowest found in ωB97X-D3(BJ), and the other methods start from it. Open shells are unrestricted, and so is a singlet where that was found to lower it. The main method is ωB97M-V, whose VV10 term is added after convergence, and B2GP-PLYP is a double hybrid. Each species has the spin that is lowest in ωB97M-V, unless all three other functionals put another lower. PBE0, and r²SCAN more so, tend to spread a hole or an extra electron too widely, which makes such ions too stable. An anion counts only if it holds its electron, in ωB97M-V and at its own structure, since the energy of one that doesn't depends on the basis.", "shared_terms": "Every method's value includes the same spin–orbit shift, from two-component X2C with Boettger's screening, in a split-valence basis, with 30% exact and 70% non-collinear Slater exchange, whose spin part is scaled where a transition metal's spin would otherwise change. In tests that scaling itself lowered a state by up to 0.14 eV (2% of an ionisation energy), and which states had it isn't recorded. The shift can also miss much of a degenerate level's lowering, which matters most in small radicals of heavy metals. Adiabatic values and thresholds are for 0 K, with the same unscaled zero-point energies. Vertical ones have none. An affinity is positive where the anion lies below the neutral.", "neutrals_whose_search_was_refined_in_PBE0-D3(BJ)_in_dft": ["CO"]}, "checks_against_measurements": ["On 24 measured vertical ionisation energies of transition metals' compounds (d⁰ and d¹⁰ halides and oxides, metallocenes and two carbonyls), ωB97M-V is off by a mean of 0.22 eV (2.3%), which passes the limit of 5% that was set beforehand, as do its trends. It had no case like this one, so this counts as unchecked.", "On 23 measured adiabatic ionisation energies of transition metals' compounds (small oxides, carbonyls, Cp compounds and three monofluorides), ωB97M-V is off by a mean of 0.22 eV (2.9%), which passes the limit of 5% that was set beforehand, as do its trends. It had no case like this one, so this counts as unchecked.", "On 36 measured adiabatic electron affinities of transition metals' compounds (mostly oxides and carbonyls, with only two halides), ωB97M-V is off by a mean of 0.20 eV (9.8%), which passes the limit of 12% that was set beforehand, as do its trends. It had no case like this one, so this counts as unchecked.", "On 14 measured vertical detachment energies (two thirds of them of metal halides' closed-shell anions), ωB97M-V is off by a mean of 0.13 eV (2.7%), but that is too few to judge. It gave no value for 1 more. Its mean signed error is -2.0%, and its largest is 0.22 eV. Its differences between related molecules are 17% off, and 5 of the 5 that are clearly not zero have the right sign. The other methods' mean errors are PBE0-D3(BJ) 11.1% on 14, r²SCAN-D4 15.0% on 14, B2GP-PLYP-D3(BJ) 5.4% on 14, CCSD(T) 1.2% on 14.", "On 16 measured thresholds of dissociative ionisation (of halomethanes, three hydrides and three carbonyls), ωB97M-V is off by a mean of 0.25 eV (2.1%), which passes the limit of 3% that was set beforehand, as do its trends. It had no case like this one, so this counts as unchecked.", "Vertical affinities and the other thresholds have no check of their own."], "check_of_the_search": "120 of these molecules, of up to 25 atoms, were drawn at random and calculated again from other starts, with twice the search. Of 63 main-group ones, 59 kept their ionisation energies and adiabatic affinity within 0.05 eV (about 0.5% of an ionisation energy), and in 1 a value changed by over 0.2 eV or only one search found the ion. Of 57 with a transition metal, 54 kept their ionisation energies and adiabatic affinity within 0.05 eV (about 0.5% of an ionisation energy), and in none a value changed by over 0.2 eV or only one search found the ion.", "check_in_a_second_code": "Psi4 1.11 repeated ωB97M-V's single points for 56 small molecules drawn at random, from its own first guess and with no search for the electronic state. Of 99 adiabatic ionisation energies and affinities, 88 agree within 0.02 eV (about 0.2% of an ionisation energy, or 1% of an affinity), and 9 differ by over 0.1 eV. In 8 of those Psi4's total energies are the higher, as they would be if it stopped in a higher state. The median difference is 0.3 meV. ", "doubts": ["Some of these results are doubtful; see the notes after them."], "ionisation": {"vertical_ionisation_energy": {"eV": {"ωB97M-V": 9.21, "PBE0-D3(BJ)": 8.94, "r²SCAN-D4": 8.71, "B2GP-PLYP-D3(BJ)": 9.03}, "agreement": "They agree on its sign, and span 0.50 eV (5% of ωB97M-V's).", "of_which_eV": {"spin–orbit": 0.0}}, "adiabatic_ionisation_energy": {"eV": {"ωB97M-V": 8.87, "PBE0-D3(BJ)": 8.64, "r²SCAN-D4": 8.41, "B2GP-PLYP-D3(BJ)": 8.71}, "agreement": "They agree on its sign, and span 0.46 eV (5% of ωB97M-V's).", "of_which_eV": {"zero-point": 0.04, "spin–orbit": 0.0}}, "the_ion's_relaxation_from_the_neutral's_structure_in_ωB97M-V_eV": -0.38, "the_orbital_that_is_emptied_in_ωB97M-V": {"percent_on": {"Fe 3d": 91}, "rms_radius_Å": 1.1, "without_that_electron_it_is_a": "sextet"}}, "attachment": {"vertical_electron_affinity": {"eV": {"ωB97M-V": 1.45, "PBE0-D3(BJ)": 1.6, "r²SCAN-D4": 1.88, "B2GP-PLYP-D3(BJ)": 0.97}, "agreement": "They agree on its sign, and span 0.91 eV (63% of ωB97M-V's).", "of_which_eV": {"spin–orbit": 0.0}}, "adiabatic_electron_affinity": {"eV": {"ωB97M-V": 2.4, "PBE0-D3(BJ)": 2.84, "r²SCAN-D4": 3.86, "B2GP-PLYP-D3(BJ)": 2.76}, "agreement": "They agree on its sign, and span 1.46 eV (61% of ωB97M-V's).", "of_which_eV": {"zero-point": -0.12, "spin–orbit": 0.0}}, "anion's_vertical_detachment_energy": {"eV": {"ωB97M-V": 3.55, "PBE0-D3(BJ)": 3.64, "r²SCAN-D4": 3.61, "B2GP-PLYP-D3(BJ)": 3.73}, "agreement": "They agree on its sign, and span 0.18 eV (5% of ωB97M-V's).", "of_which_eV": {"spin–orbit": -0.01}}, "the_ion's_relaxation_from_the_neutral's_structure_in_ωB97M-V_eV": -1.07, "the_extra_electron's_orbital_in_the_relaxed_anion_in_ωB97M-V": {"percent_on": {"Fe 3d": 74, "Cl 3p": 14, "C 2p": 4}, "rms_radius_Å": 1.4, "note": "One of the two states is a broken-symmetry singlet, which can make this orbital too local.", "without_that_electron_it_is_a": "singlet"}}, "breaking": {"a_threshold_is": "The least energy that an electron has to bring, for two parts at rest in their lowest forms. An ion can appear later than that, since no barrier or rate of breaking is calculated, and attachment happens only at the molecule's resonances, which aren't calculated either. A negative threshold means that the step gives out energy. To break a bond into neutrals or an ion pair, an electron usually has to excite the molecule first, which can take several eV more than the energy given. Only the breaks that are listed were calculated, and another, such as one within a ligand or the loss of H2 or HX, may need less.", "breaks": [{"parts": [{"species": "FeCl(CO)3", "name": "tricarbonylchloroiron", "spins": {"FeCl(CO)3": "doublet", "FeCl(CO)3⁺": "quintet", "FeCl(CO)3⁻": "triplet"}, "in_ωB97M-V_eV": {"adiabatic ionisation energy": 7.4, "adiabatic electron affinity": 2.5}}, {"species": "Cl", "name": "chlorine atom", "spins": {"Cl": "doublet", "Cl⁺": "triplet", "Cl⁻": "singlet"}, "in_ωB97M-V_eV": {"adiabatic ionisation energy": 12.99, "adiabatic electron affinity": 3.59}}], "thresholds": [{"bond dissociation energy at 0 K": "FeCl2(CO)3 → FeCl(CO)3 + Cl", "eV": {"ωB97M-V": 3.14, "PBE0-D3(BJ)": 2.72, "r²SCAN-D4": 1.97, "B2GP-PLYP-D3(BJ)": 2.13}, "agreement": "They agree on its sign, and span 1.17 eV (37% of ωB97M-V's).", "of_which_eV": {"zero-point": 0.1, "spin–orbit": -0.04}}, {"dissociative ionisation": "e⁻ + FeCl2(CO)3 → FeCl(CO)3⁺ + Cl + 2 e⁻", "eV": {"ωB97M-V": 10.54, "PBE0-D3(BJ)": 10.45, "r²SCAN-D4": 10.5, "B2GP-PLYP-D3(BJ)": 10.42}, "agreement": "They agree on its sign, and span 0.12 eV (1% of ωB97M-V's).", "of_which_eV": {"zero-point": 0.01, "spin–orbit": -0.04}, "dissociation_energy_of_FeCl2(CO)3⁺_into_these_in_ωB97M-V_eV": 1.67}, {"dissociative ionisation": "e⁻ + FeCl2(CO)3 → FeCl(CO)3 + Cl⁺ + 2 e⁻", "eV": {"ωB97M-V": 16.13, "PBE0-D3(BJ)": 15.69, "r²SCAN-D4": 14.99, "B2GP-PLYP-D3(BJ)": 15.01}, "agreement": "They agree on its sign, and span 1.14 eV (7% of ωB97M-V's).", "of_which_eV": {"zero-point": 0.1, "spin–orbit": -0.01}, "dissociation_energy_of_FeCl2(CO)3⁺_into_these_in_ωB97M-V_eV": 7.26}, {"dissociative attachment": "e⁻ + FeCl2(CO)3 → FeCl(CO)3⁻ + Cl", "eV": {"ωB97M-V": 0.65, "PBE0-D3(BJ)": -0.03, "r²SCAN-D4": -1.05, "B2GP-PLYP-D3(BJ)": 0.14}, "agreement": "They disagree on its sign, and span 1.70 eV (262% of ωB97M-V's).", "of_which_eV": {"zero-point": 0.05, "spin–orbit": -0.04}, "dissociation_energy_of_FeCl2(CO)3⁻_into_these_in_ωB97M-V_eV": 3.05}, {"dissociative attachment": "e⁻ + FeCl2(CO)3 → FeCl(CO)3 + Cl⁻", "eV": {"ωB97M-V": -0.44, "PBE0-D3(BJ)": -0.8, "r²SCAN-D4": -1.61, "B2GP-PLYP-D3(BJ)": -1.38}, "agreement": "They agree on its sign, and span 1.17 eV (266% of ωB97M-V's).", "of_which_eV": {"zero-point": 0.1, "spin–orbit": 0.0}, "dissociation_energy_of_FeCl2(CO)3⁻_into_these_in_ωB97M-V_eV": 1.96}, {"ion pair": "e⁻ + FeCl2(CO)3 → FeCl(CO)3⁺ + Cl⁻ + e⁻", "eV": {"ωB97M-V": 6.96, "PBE0-D3(BJ)": 6.93, "r²SCAN-D4": 6.93, "B2GP-PLYP-D3(BJ)": 6.91}, "agreement": "They agree on its sign, and span 0.05 eV (1% of ωB97M-V's).", "of_which_eV": {"zero-point": 0.01, "spin–orbit": 0.0}}]}, {"parts": [{"species": "FeCl2(CO)2", "name": "dicarbonyldichloroiron", "spins": {"FeCl2(CO)2": "quintet", "FeCl2(CO)2⁺": "sextet", "FeCl2(CO)2⁻": "quartet"}, "in_ωB97M-V_eV": {"adiabatic ionisation energy": 9.16, "adiabatic electron affinity": 2.36}}, {"species": "CO", "name": "carbon monoxide", "spins": {"CO": "singlet", "CO⁺": "doublet"}, "in_ωB97M-V_eV": {"adiabatic ionisation energy": 14.21}, "notes": ["No form of CO⁻ was found that holds its electron and lies less than 1 eV above CO, in ωB97X-D3(BJ) and without zero-point energy."]}], "thresholds": [{"bond dissociation energy at 0 K": "FeCl2(CO)3 → FeCl2(CO)2 + CO", "eV": {"ωB97M-V": 0.17, "PBE0-D3(BJ)": 0.18, "r²SCAN-D4": 0.12, "B2GP-PLYP-D3(BJ)": 0.18}, "agreement": "They agree on its sign, and span 0.06 eV (35% of ωB97M-V's).", "of_which_eV": {"zero-point": -0.03, "spin–orbit": 0.0}}, {"dissociative ionisation": "e⁻ + FeCl2(CO)3 → FeCl2(CO)2⁺ + CO + 2 e⁻", "eV": {"ωB97M-V": 9.33, "PBE0-D3(BJ)": 9.15, "r²SCAN-D4": 8.93, "B2GP-PLYP-D3(BJ)": 9.2}, "agreement": "They agree on its sign, and span 0.40 eV (4% of ωB97M-V's).", "of_which_eV": {"zero-point": 0.0, "spin–orbit": 0.0}, "dissociation_energy_of_FeCl2(CO)3⁺_into_these_in_ωB97M-V_eV": 0.46}, {"dissociative ionisation": "e⁻ + FeCl2(CO)3 → FeCl2(CO)2 + CO⁺ + 2 e⁻", "eV": {"ωB97M-V": 14.38, "PBE0-D3(BJ)": 14.15, "r²SCAN-D4": 13.96, "B2GP-PLYP-D3(BJ)": 14.21}, "agreement": "They agree on its sign, and span 0.42 eV (3% of ωB97M-V's).", "of_which_eV": {"zero-point": -0.03, "spin–orbit": 0.0}, "dissociation_energy_of_FeCl2(CO)3⁺_into_these_in_ωB97M-V_eV": 5.51}, {"dissociative attachment": "e⁻ + FeCl2(CO)3 → FeCl2(CO)2⁻ + CO", "eV": {"ωB97M-V": -2.19, "PBE0-D3(BJ)": -2.43, "r²SCAN-D4": -2.88, "B2GP-PLYP-D3(BJ)": -2.43}, "agreement": "They agree on its sign, and span 0.69 eV (32% of ωB97M-V's).", "of_which_eV": {"zero-point": -0.03, "spin–orbit": 0.0}, "dissociation_energy_of_FeCl2(CO)3⁻_into_these_in_ωB97M-V_eV": 0.22}, {"ion pair": "e⁻ + FeCl2(CO)3 → FeCl2(CO)2⁻ + CO⁺ + e⁻", "eV": {"ωB97M-V": 12.03, "PBE0-D3(BJ)": 11.55, "r²SCAN-D4": 10.95, "B2GP-PLYP-D3(BJ)": 11.6}, "agreement": "They agree on its sign, and span 1.08 eV (9% of ωB97M-V's).", "of_which_eV": {"zero-point": -0.03, "spin–orbit": 0.0}}]}], "notes": ["In ωB97M-V the lowest dissociative ionisation here is e⁻ + FeCl2(CO)3 → FeCl2(CO)2⁺ + CO + 2 e⁻, at 9.33 eV. It's the lowest in the other methods too.", "In ωB97M-V the lowest dissociative attachment here is e⁻ + FeCl2(CO)3 → FeCl2(CO)2⁻ + CO, at -2.19 eV. It's the lowest in the other methods too."]}, "structures": [{"species": "FeCl2(CO)3", "spin": "quintet", "⟨S²⟩_in_ωB97M-V": 6.03, "spins_relaxed": ["singlet", "triplet", "quintet"], "electronic_energies_of_other_low_spins_over_this_one_eV": {"triplet": {"ωB97M-V": 0.26, "PBE0-D3(BJ)": 0.1, "r²SCAN-D4": -0.37, "B2GP-PLYP-D3(BJ)": 0.27}, "singlet": {"ωB97M-V": 0.4, "PBE0-D3(BJ)": 0.29, "r²SCAN-D4": -0.57, "B2GP-PLYP-D3(BJ)": 0.31}}, "starts_relaxed": {"by the learned potential": 54, "by DFT": 5}, "in_ωB97X-D3(BJ)": {"parts": [{"part": "Fe", "count": 1, "Hirshfeld_charge_e": 0.24, "Hirshfeld_spin": 3.56}, {"part": "Cl", "count": 2, "distances_Å": {"Fe–Cl": 2.225}, "Hirshfeld_charge_e": -0.31, "Hirshfeld_spin": 0.16}, {"part": "CO", "count": 2, "distances_Å": {"Fe–C": 2.346}, "Hirshfeld_charge_e": 0.12, "Hirshfeld_spin": 0.04}, {"part": "CO", "count": 1, "distances_Å": {"Fe–C": 2.164}, "Hirshfeld_charge_e": 0.16, "Hirshfeld_spin": 0.03}], "angles_degrees": {"C–Fe–C": [96, 169], "C–Fe–Cl": [89, 103], "Cl–Fe–Cl": [154]}, "zero_point_energy_eV": 0.617, "atoms_Å": "Fe 0.000 0.000 0.000; Cl -1.590 0.028 -1.556; Cl 0.879 -0.575 1.960; C -1.084 1.784 1.072; O -1.715 2.512 1.646; C 0.751 -2.038 -0.889; O 0.962 -3.083 -1.235; C 1.563 1.206 -0.887; O 2.372 1.830 -1.347"}}, {"species": "FeCl2(CO)3⁺", "spin": "sextet", "⟨S²⟩_in_ωB97M-V": 8.77, "spins_relaxed": ["doublet", "quartet", "sextet"], "electronic_energies_of_other_low_spins_over_this_one_eV": {"quartet": {"ωB97M-V": 0.08, "PBE0-D3(BJ)": -0.05, "r²SCAN-D4": -0.34, "B2GP-PLYP-D3(BJ)": 0.05}}, "starts_relaxed": {"by the learned potential": 54, "by DFT": 7}, "in_ωB97X-D3(BJ)": {"parts": [{"part": "Fe", "count": 1, "Hirshfeld_charge_e": 0.45, "Hirshfeld_spin": 3.97}, {"part": "Cl", "count": 2, "distances_Å": {"Fe–Cl": 2.105}, "Hirshfeld_charge_e": -0.06, "Hirshfeld_spin": 0.41}, {"part": "CO", "count": 2, "distances_Å": {"Fe–C": 2.333}, "Hirshfeld_charge_e": 0.21, "Hirshfeld_spin": 0.07}, {"part": "CO", "count": 1, "distances_Å": {"Fe–C": 2.295}, "Hirshfeld_charge_e": 0.25, "Hirshfeld_spin": 0.06}], "angles_degrees": {"C–Fe–C": [84, 167], "C–Fe–Cl": [93, 118], "Cl–Fe–Cl": [124]}, "zero_point_energy_eV": 0.66, "atoms_Å": "Fe 0.000 0.000 0.000; Cl -1.767 -0.269 -1.111; Cl 0.329 -0.830 1.907; C -0.713 2.039 0.881; O -1.177 2.924 1.375; C 1.097 -1.753 -1.078; O 1.504 -2.691 -1.524; C 1.662 1.275 -0.939; O 2.468 1.892 -1.397"}}, {"species": "FeCl2(CO)3⁻", "spin": "doublet", "⟨S²⟩_in_ωB97M-V": 0.78, "spins_relaxed": ["doublet", "quartet", "sextet"], "electronic_energies_of_other_low_spins_over_this_one_eV": {"quartet": {"ωB97M-V": 0.33, "PBE0-D3(BJ)": 0.52, "r²SCAN-D4": 1.11, "B2GP-PLYP-D3(BJ)": 0.4}}, "starts_relaxed": {"by the learned potential": 40, "by DFT": 5}, "in_ωB97X-D3(BJ)": {"parts": [{"part": "Fe", "count": 1, "Hirshfeld_charge_e": -0.05, "Hirshfeld_spin": 1.04}, {"part": "Cl", "count": 2, "distances_Å": {"Fe–Cl": 2.336}, "Hirshfeld_charge_e": -0.41, "Hirshfeld_spin": 0.04}, {"part": "CO", "count": 2, "distances_Å": {"Fe–C": 1.836}, "Hirshfeld_charge_e": -0.01, "Hirshfeld_spin": -0.02}, {"part": "CO", "count": 1, "distances_Å": {"Fe–C": 1.774}, "Hirshfeld_charge_e": -0.13, "Hirshfeld_spin": -0.07}], "angles_degrees": {"C–Fe–C": [91, 177], "C–Fe–Cl": [89, 120, 121], "Cl–Fe–Cl": [119]}, "zero_point_energy_eV": 0.735, "atoms_Å": "Fe 0.000 0.000 0.000; Cl -1.970 -0.311 -1.216; Cl 0.209 -0.981 2.109; C -0.745 1.481 0.789; O -1.208 2.395 1.278; C 0.680 -1.530 -0.754; O 1.097 -2.477 -1.221; C 1.320 0.972 -0.678; O 2.176 1.604 -1.118"}}], "notes_on_the_results": {"doubts": ["ωB97M-V lies 0.50 eV outside the other functionals' range for e⁻ + FeCl2(CO)3 → FeCl(CO)3⁻ + Cl (and over 0.3 eV for the adiabatic electron affinity and 4 more thresholds), so the main value is unsure. In smaller compounds of transition metals where it did so, CCSD(T) usually lay towards the others.", "The methods disagree on the spin of FeCl2(CO)3: the triplet is lower in r²SCAN-D4, by up to 0.37 eV. The relaxed FeCl2(CO)3 is taken as the quintet in every method.", "The methods disagree on the spin of FeCl2(CO)3: the singlet is lower in r²SCAN-D4, by up to 0.57 eV. The relaxed FeCl2(CO)3 is taken as the quintet in every method.", "The methods disagree on the spin of FeCl2(CO)3⁺: the quartet is lower in PBE0-D3(BJ) and r²SCAN-D4, by up to 0.34 eV. The relaxed FeCl2(CO)3⁺ is taken as the sextet in every method.", "In the reference determinant of B2GP-PLYP-D3(BJ), FeCl2(CO)3⁻ is a mixture of spins (⟨S²⟩ is 1.25, against 0.75 for a pure doublet), which makes B2GP-PLYP-D3(BJ) less sure.", "The methods disagree on the spin of FeCl(CO)3: the quartet is lower in ωB97M-V, by up to 0.09 eV. The relaxed FeCl(CO)3 is taken as the doublet in every method.", "In the reference determinant of B2GP-PLYP-D3(BJ), FeCl(CO)3⁻ is a mixture of spins (⟨S²⟩ is 3.06, against 2.00 for a pure triplet), which makes B2GP-PLYP-D3(BJ) less sure.", "The methods disagree on the spin of FeCl2(CO)2⁺: the quartet is lower in r²SCAN-D4, by up to 0.03 eV. The relaxed FeCl2(CO)2⁺ is taken as the sextet in every method.", "In the reference determinant of B2GP-PLYP-D3(BJ), FeCl2(CO)2⁻ is a mixture of spins (⟨S²⟩ is 4.33, against 3.75 for a pure quartet), which makes B2GP-PLYP-D3(BJ) less sure.", "In the reference determinant of B2GP-PLYP-D3(BJ), FeCl2(CO)3⁻ at the neutral's structure is a mixture of spins (⟨S²⟩ is 4.48, against 3.75 for a pure quartet), which makes B2GP-PLYP-D3(BJ) less sure.", "In B2GP-PLYP-D3(BJ), FeCl2(CO)3⁻ at the neutral's structure slid away from the electronic state that it started in.", "In ωB97M-V, FeCl2(CO)3 at the anion's structure is a mixture of spins (⟨S²⟩ is 0.34, against 0.00 for a pure singlet), and no energy is corrected for that.", "In r²SCAN-D4 the adiabatic affinity is above the vertical detachment energy, by up to 0.36 eV in electronic energy, which a method's own lowest structures and states couldn't give. These are single points on ωB97X-D3(BJ)'s, so at least one of the two values is poor there."]}, "run_times": ["search over shapes, conformers and spins, with the learned potential OrbMol-v2, 3 runs (7 to 9 atoms): 23 to 59 s each on 4 vCPUs (AMD EPYC).", "ωB97X-D3(BJ) relaxations of a neutral species, with its vibrations, and its single points in four functionals and with spin–orbit coupling, and its ions at that structure, its Hartree–Fock orbitals and its dipole in small fields, in PySCF, 3 runs (7 to 9 atoms): 2,624 to 3,779 s each on 8 vCPUs (AMD EPYC).", "search over the ions' shapes, conformers and spins, with the learned potential OrbMol-v2, 3 runs (7 to 9 atoms): 46 to 79 s each on 4 vCPUs (AMD EPYC).", "ωB97X-D3(BJ) relaxations of a cation, with its vibrations, and its single points in four functionals and with spin–orbit coupling, in PySCF, 3 runs (7 to 9 atoms): 2,077 to 3,078 s each on 8 vCPUs (AMD EPYC).", "ωB97X-D3(BJ) relaxations of an anion, with its vibrations, and its single points in four functionals and with spin–orbit coupling, in PySCF, 3 runs (7 to 9 atoms): 3,072 to 4,285 s each on 8 vCPUs (AMD EPYC).", "ωB97X-D3(BJ) relaxations of a neutral species, with its vibrations, and its single points in four functionals and with spin–orbit coupling, and its ions at that structure, its Hartree–Fock orbitals and its dipole in small fields, in PySCF, 2 runs (1 to 2 atoms): 20 to 21 s each on 4 vCPUs (AMD EPYC).", "ωB97X-D3(BJ) relaxations of a cation, with its vibrations, and its single points in four functionals and with spin–orbit coupling, in PySCF, 2 runs (1 to 2 atoms): 14 to 26 s each on 4 vCPUs (AMD EPYC).", "ωB97X-D3(BJ) relaxations of an anion, with its vibrations, and its single points in four functionals and with spin–orbit coupling, in PySCF (1 atoms): 13 s on 4 vCPUs (AMD EPYC).", "ωB97X-D3(BJ) relaxations of an anion, in PySCF (2 atoms): 14 s on 4 vCPUs (AMD EPYC).", "a repeat of two charges' ωB97M-V single points, for the orbital between them, in PySCF (9 atoms): 457 s on 8 vCPUs (AMD EPYC)."]}